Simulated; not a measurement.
{"formula": "Zr9S2", "space_group": "I4_1/amd", "property": "surface energy and work function", "of": {"face": "(0 0 1)", "terminations": ["2 Zr, with 2 Zr at 0.37 Å and Zr at 1.18 Å beneath it as cut", "2 Zr, with 4 S at 0.34 Å beneath it as cut"]}, "method": {"name": "r²SCAN on a slab", "program": "dft", "known_error": "In our r²SCAN tests, work functions were 0.2 eV too low on average and up to 0.7 (37 faces of 16 crystals), and five elements' mean surface energies within 21% of measurement; compounds' are untested."}, "notes": ["The surface stress is rough: in our test on one face of a metal, it went from 0.8 to 1.9 N/m with the mesh and the thickness.", "The cut breaks 33.2 Zr–Zr (3.05 to 3.77 Å) and 12.5 Zr–S (2.58 to 2.77 Å) bonds per nm², for the two new faces together.", "The slab's two sides differ, so its energy and stress are their means, and any pair of numbers is in the order of the terminations.", "The slab is bare and stoichiometric. A learned potential (PET-OMat) chose its cut and starting positions, from which r²SCAN relaxed it, with its middle held. A reconstruction may have been missed, and no other thickness was tried."], "values": {"mean_surface_energy_J_per_m2": 1.5, "work_function_eV": [3.64, 3.52], "mean_tensile_surface_stress_averaged_over_directions_N_per_m": 2.6, "outer_atoms_move_out_from_slab_middle_A": [{"Zr": -0.16}, {"Zr": -0.36}]}, "structure": {"origin_choice": 2, "cell": {"a": 9.814, "c": 19.215}, "sites": [["Zr", "8e", 0, 0.25, 0.0089], ["Zr", "16f", 0.1785, 0, 0], ["Zr", "16h", 0, 0.03, 0.8572], ["Zr", "16h", 0, 0.0782, 0.5702], ["Zr", "16h", 0, 0.1039, 0.3009], ["S", "16g", 0.2721, 0.5221, 0.875]], "relaxed_in": "r²SCAN", "starting_structure": "a measured one from the Crystallography Open Database", "slab": {"atoms": 88, "thickness_A": 19.2, "surface_cell": {"a": 9.81, "b": 9.81, "gamma": 90.0}}}, "ground_state": {"method": "r²SCAN", "program": "dft", "energy_above_hull_meV_per_atom": 0, "magnetic_order": "none"}, "notes_on_the_results": {"notes": ["Another cut of this face gives 1.53 J/m², as the mean of its two sides."]}, "run_times": {"this_property": ["The learned potential PET-OMat, first guess at the structure, which DFT may not use (44 atoms): 11 s on 4 vCPUs (AMD EPYC).", "The learned potential PET-OMat, screening and relaxations of candidate slabs, 4 runs: from 61 s (at most 112 atoms, 1 face) to 5.8 min (at most 183 atoms, 7 faces) on 16 vCPUs (AMD EPYC), summing to 12 min.", "r²SCAN relaxation in a fixed cell, 6 runs (88 atoms, 16 k-points, cell with vacuum): from 4.9 min (6 steps) to 6.9 min (7 steps) on 16 vCPUs (AMD EPYC), summing to 34 min.", "r²SCAN single point, 10 runs: from 77 s (44 atoms, 250 k-points) to 6.6 min (88 atoms, 30 k-points, cell with vacuum) on 16 vCPUs (AMD EPYC), summing to 34 min.", "Together these used 21 vCPU-hours.", "These runs were for 6 cuts of its faces together."]}}